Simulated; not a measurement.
{"film": "amorphous ZrO₂", "guest": "Ti", "method": "Plane-wave PAW DFT in our DFT code, at Γ, in fixed periodic cells with one added atom of the guest. Many starts were proposed by a learned potential, and r²SCAN found every structure here, with a cutoff of 330 eV, coarse grids and a held total spin. Energies are single points at those structures, with a free spin and the program's search for lower electronic states, in r²SCAN, r²SCAN+rVV10 and PBEsol at 570 eV, and in HSE06 and DD-PBE0 at 510 eV. (The cutoffs are smooth, and the program's warnings quote their upper ends, 10% higher.) Another method may prefer another site, spin or path than r²SCAN's. DD-PBE0 is PBE0 with 1/ε∞ of exact exchange, here 0.22. A full shell with a wide gap was tested for a magnetic state only in r²SCAN. There is no spin–orbit coupling, and no thermal or zero-point term. A cell's highest filled and lowest empty Kohn–Sham levels are given where they lie at the guest, shifted for its images, which can put them outside the gap.", "cells": "The film is modelled by 6 periodic cells, with no surface, which were chosen from 12 for a low energy and a wide gap. First the learned potential PET-MAD-S 1.6 quenched them from the melt at a median rate of about 70 K/ps, with springs to keep hot anions from pairing. r²SCAN, in an earlier build of our DFT code, then aged each by keeping whichever of over 100 local disturbances lowered it, and r²SCAN+rVV10 relaxed it to zero stress. This record uses 3 of them.", "check_against_measurements": "We found no measured energy of solution or charge level to check these against. Ten ions' bonds in silica, two silicate glasses and As₂Se₃ were a mean of 3.7% from those in X-ray absorption, and mostly too long, which missed our mark of 3%. The measured ions have compensating charges nearby, which these lack, and six are in a glass of another composition.", "known_errors": "Cells scatter by a median 0.14 eV, and in 10 trials another seed's first search moved the stablest energy by a mean of 0.15 eV (each about 6% of a typical one), and at worst by 0.65 eV. In cells four times as large, 9 energies at charge +1 moved by a mean of 0.02 eV (about 1%), 16 at +2 by 0.10 eV (2%), and 10 at higher charges by 0.25 eV (5%), and at worst by 0.53 eV. About a tenth of charged sites have a potential that is centred away from the guest, and can be further off. VASP's r²SCAN, at the same structures, differed from 21 energies of solution by a mean of 0.04 eV (1.5%). A search twice as hard found a site over 0.1 eV lower for 16 of 81 charges, and ended that much higher for 3. Real films have rarer and deeper sites, and other defects, than a few small cells do, and their density may differ.", "film_alone": {"atoms_in_a_cell": {"O": 72, "Zr": 36}, "density_g_per_cm3": 5.51, "r²SCAN_permittivity_at_Γ_as_a_median_of_three_cells": {"static": 21.48, "optical": 4.61}, "gap_at_Γ_eV": {"r²SCAN": 4.1, "r²SCAN+rVV10": 4.09, "PBEsol": 3.59, "HSE06": 5.17, "DD-PBE0": 5.66}}, "definitions": "An energy of solution is that of moving one atom from its own crystal (hcp Ti, relaxed in each semilocal method on a dense mesh), or from the vacuum, to the lowest site found in a cell. Any electrons go to or from the middle of that method's gap. A real contact sets another Fermi level, and each eV higher adds the charge × 1 eV, so a negative energy needn't mean that the metal dissolves. A charge is the whole cell's, and needn't be the guest's oxidation state. Its images are corrected by Kumagai and Oba's scheme. Charges from 0 to +4 were tried. A learned potential relaxed over 100 starts in a cell, in its voids and its bonds, and at each charge r²SCAN relaxed the lowest few and some others. In cell 1 r²SCAN also started from low sites found there for Ru and Au. In cell 2 r²SCAN also started from low sites found there for Mo, Y and W. In cell 3 r²SCAN also started from low sites found there for Ge, Ga and Ir. The guest replaces no atom, so a slow reaction with the film could end lower. A charge has values only if r²SCAN leaves no loose electron, hole or spin in the film in at least half of the cells, though the film's own bonds may take up or give a pair of electrons. A level under 0 or over the gap lies in a band. Two of the film's atoms count as bonded up to 0.33 Å over their covalent radii's sum, unless both are Si, Ge, B or P and they share two or more N, O or C neighbours. A bond is listed as broken or made only if their distance also changes by over 0.5 Å, and a metal's contacts with metals, Si or Ge aren't listed.", "stablest_charge_at_mid-gap": {"r²SCAN": "+4", "r²SCAN+rVV10": "+4", "PBEsol": "+4", "HSE06": "+4", "DD-PBE0": "+4"}, "its_mean_energy_of_solution_eV": {"from_its_crystal": {"r²SCAN": -5.25, "r²SCAN+rVV10": -5.43, "PBEsol": -4.86}, "from_the_free_atom": {"r²SCAN": -9.9, "r²SCAN+rVV10": -10.31, "PBEsol": -10.68, "HSE06": -10.02, "DD-PBE0": -10.02}}, "references'_moments_μB": {"the_free_atom": {"r²SCAN": 4.0, "r²SCAN+rVV10": 4.0, "PBEsol": 4.0, "HSE06": 2.0, "DD-PBE0": 2.0}}, "mean_charge_levels_over_the_valence_edge_eV": {"r²SCAN": {"+4/+3": 2.7, "+3/+2": 3.3, "+2/+1": 3.51}, "r²SCAN+rVV10": {"+4/+3": 2.69, "+3/+2": 3.28, "+2/+1": 3.48}, "PBEsol": {"+4/+3": 2.55, "+3/+1": 2.99}, "HSE06": {"+4/+3": 3.22, "+3/+2": 4.07, "+2/+1": 4.35}, "DD-PBE0": {"+4/+3": 3.48, "+3/+2": 4.29, "+2/+1": 4.55}}, "methods_agree_on": {"the_stablest_charge": true, "the_sign_from_its_crystal": true, "the_sign_from_the_free_atom": true}, "by_charge": {"+1": {"mean_from_its_crystal_eV": {"r²SCAN": -1.9, "r²SCAN+rVV10": -2.1, "PBEsol": -1.72}, "mean_from_the_free_atom_eV": {"r²SCAN": -6.54, "r²SCAN+rVV10": -6.98, "PBEsol": -7.54, "HSE06": -6.13, "DD-PBE0": -6.19}, "r²SCAN_lowest_sites": {"cell 1": {"from_its_crystal_eV": -1.31, "charge_correction_in_that_eV": 0.1, "film's_bonds_changed": {"broken": {"Zr–O": 4}, "made": {"Zr–O": 4}}, "neighbours_Å": "O 2.02, O 2.11, O 2.17, O 2.19, O 2.21, O 2.25, O 2.63, Zr 2.76", "guest's_Bader_charge_e": 1.68, "cell's_moment_μB": 1.0, "guest's_Hirshfeld_moment_μB": 0.95, "highest_filled_level": {"over_the_film's_valence_edge_eV": 3.21, "share_on_the_guest": 0.18}, "atoms_within_3.6_Å_of_the_guest_xyz": "O -0.16 -0.76 -1.86; O 1.09 -0.15 1.80; O -1.21 1.30 1.25; O 1.77 0.91 -0.92; O -0.85 1.61 -1.25; O -1.68 -1.17 0.93; O 1.58 -2.01 -0.61; Zr -2.74 0.31 -0.14; Zr -0.95 -0.21 2.75; Zr 2.14 -0.66 -2.27; Zr 2.90 1.00 0.87; O 1.68 2.74 0.77; Zr -1.18 0.68 -3.13; Zr -0.03 2.91 1.85; Zr 1.07 3.03 -1.30; Zr -0.16 -2.82 -2.14"}, "cell 2": {"from_its_crystal_eV": -2.43, "charge_correction_in_that_eV": 0.1, "film's_bonds_changed": {"broken": {"Zr–O": 3}, "made": {"Zr–O": 4}}, "neighbours_Å": "O 1.93, O 1.97, O 2.03, O 2.12, O 2.15, O 2.16", "guest's_Bader_charge_e": 1.99, "cell's_moment_μB": 1.0, "guest's_Hirshfeld_moment_μB": 0.74, "lowest_empty_level": {"over_the_film's_valence_edge_eV": 3.97, "share_on_the_guest": 0.43}, "atoms_within_3.6_Å_of_the_guest_xyz": "O -1.28 1.45 0.10; O -1.37 -1.00 0.99; O 0.84 -0.21 1.84; O 1.95 0.81 -0.21; O -0.03 0.43 -2.11; O 1.01 -1.73 -0.80; O 0.23 2.84 -1.25; Zr -0.25 -1.65 -2.66; Zr -2.54 0.80 1.74; Zr 1.84 1.65 -2.11; Zr 3.06 -1.06 -0.61; Zr 2.36 1.22 1.96; Zr -0.21 -1.43 3.07; Zr -1.53 2.09 -2.24; O 0.29 -3.02 1.76; Zr -0.57 3.46 0.58"}, "cell 3": {"from_its_crystal_eV": -1.95, "charge_correction_in_that_eV": 0.01, "film's_bonds_changed": {"broken": {"Zr–O": 12}, "made": {"Zr–O": 11}}, "neighbours_Å": "O 2.02, O 2.07, O 2.10, O 2.15, O 2.29, O 2.59", "guest's_Bader_charge_e": 1.67, "cell's_moment_μB": 1.0, "guest's_Hirshfeld_moment_μB": 0.97, "atoms_within_3.6_Å_of_the_guest_xyz": "O 1.70 -0.89 -0.64; O 1.06 0.21 1.76; O -0.80 -1.56 1.15; O -0.09 0.28 -2.13; O -1.50 1.03 1.40; O 0.47 2.49 -0.53; Zr -1.27 2.03 -1.66; Zr 0.67 -1.81 -2.21; Zr 0.76 -1.73 2.70; O -2.97 0.79 -1.26; Zr -2.51 -0.62 2.16; Zr -0.09 1.47 3.08; Zr -1.34 -3.19 -0.04"}}}, "+2": {"mean_from_its_crystal_eV": {"r²SCAN": -3.36, "r²SCAN+rVV10": -3.54, "PBEsol": -2.88}, "mean_from_the_free_atom_eV": {"r²SCAN": -8.0, "r²SCAN+rVV10": -8.42, "PBEsol": -8.7, "HSE06": -7.89, "DD-PBE0": -7.91}, "r²SCAN_lowest_sites": {"cell 1": {"from_its_crystal_eV": -2.76, "charge_correction_in_that_eV": 0.35, "film's_bonds_changed": "none", "neighbours_Å": "O 2.02, O 2.04, O 2.12, O 2.17, O 2.26, O 2.47", "guest's_Bader_charge_e": 1.73, "cell's_moment_μB": 2.0, "guest's_Hirshfeld_moment_μB": 1.27, "highest_filled_level": {"over_the_film's_valence_edge_eV": 2.92, "share_on_the_guest": 0.63}, "atoms_within_3.6_Å_of_the_guest_xyz": "O -0.68 1.69 -0.85; O -1.35 -1.52 -0.09; O 1.40 -1.38 0.80; O -1.40 0.62 1.54; O -0.15 -0.33 -2.23; O 1.89 1.09 1.16; Zr 2.98 -0.30 -0.13; O 2.39 1.49 -1.41; Zr 0.13 -3.18 0.19; Zr -2.34 -1.29 1.82; Zr -1.94 2.56 0.59; Zr -2.17 0.50 -2.41; Zr 1.96 -0.36 2.76; O 0.80 -2.84 -1.77; Zr 0.89 3.09 -1.30; O -3.18 1.26 -0.69; O 2.77 -1.01 -2.00"}, "cell 2": {"from_its_crystal_eV": -3.79, "charge_correction_in_that_eV": 0.27, "film's_bonds_changed": {"broken": {"Zr–O": 10}, "made": {"Zr–O": 9}}, "neighbours_Å": "O 1.97, O 2.06, O 2.13, O 2.17, O 2.20, O 2.33", "guest's_Bader_charge_e": 1.81, "cell's_moment_μB": 2.0, "guest's_Hirshfeld_moment_μB": 1.19, "highest_filled_level": {"over_the_film's_valence_edge_eV": 3.23, "share_on_the_guest": 0.63}, "atoms_within_3.6_Å_of_the_guest_xyz": "O -1.72 -0.54 0.78; O 1.44 -1.29 -0.70; O -0.80 1.76 -0.88; O 0.68 0.56 1.98; O -0.99 -0.97 -1.72; O 1.86 1.38 -0.29; Zr 0.67 -0.87 -2.81; Zr -2.81 -0.40 -1.07; O 0.24 -2.26 2.12; Zr 1.26 2.21 -2.13; Zr 2.19 1.89 1.66; O 0.32 3.08 1.29; Zr -1.74 2.82 0.60; Zr 3.32 -0.13 -0.77; O 2.29 0.39 -2.57; Zr 0.58 -0.78 3.42"}, "cell 3": {"from_its_crystal_eV": -3.52, "charge_correction_in_that_eV": 0.16, "film's_bonds_changed": {"broken": {"Zr–O": 12}, "made": {"Zr–O": 11}}, "neighbours_Å": "O 2.02, O 2.05, O 2.15, O 2.16, O 2.23, O 2.42", "guest's_Bader_charge_e": 1.76, "cell's_moment_μB": 2.0, "guest's_Hirshfeld_moment_μB": 1.27, "highest_filled_level": {"over_the_film's_valence_edge_eV": 2.84, "share_on_the_guest": 0.61}, "atoms_within_3.6_Å_of_the_guest_xyz": "O 1.05 0.10 1.73; O 1.63 -1.04 -0.68; O -0.82 -1.69 1.03; O -0.16 0.11 -2.15; O -1.50 0.94 1.36; O 0.44 2.31 -0.56; Zr -1.31 1.91 -1.72; Zr 0.66 -1.92 -2.27; Zr 0.74 -1.86 2.64; O -2.99 0.66 -1.28; Zr -0.09 1.35 3.06; Zr -2.53 -0.70 2.11"}}}, "+3": {"mean_from_its_crystal_eV": {"r²SCAN": -4.6, "r²SCAN+rVV10": -4.78, "PBEsol": -4.1}, "mean_from_the_free_atom_eV": {"r²SCAN": -9.25, "r²SCAN+rVV10": -9.66, "PBEsol": -9.92, "HSE06": -9.38, "DD-PBE0": -9.37}, "r²SCAN_lowest_sites": {"cell 1": {"from_its_crystal_eV": -3.87, "charge_correction_in_that_eV": 0.73, "film's_bonds_changed": {"broken": {"Zr–O": 1}}, "neighbours_Å": "O 1.87, O 1.96, O 1.99, O 2.11, O 2.12, O 2.80", "guest's_Bader_charge_e": 2.01, "cell's_moment_μB": 1.0, "guest's_Hirshfeld_moment_μB": 0.71, "highest_filled_level": {"over_the_film's_valence_edge_eV": 2.05, "share_on_the_guest": 0.64}, "lowest_empty_level": {"over_the_film's_valence_edge_eV": 3.33, "share_on_the_guest": 0.53}, "atoms_within_3.6_Å_of_the_guest_xyz": "O -0.29 1.77 -0.52; O -1.27 -1.49 -0.02; O 1.35 -1.17 0.87; O -0.16 -0.24 -2.09; O -1.18 0.62 1.65; O 2.18 1.18 1.30; Zr 3.13 -0.19 0.00; Zr 0.21 -3.15 0.32; Zr -2.24 -1.24 1.94; O -2.92 1.27 -0.57; Zr -1.74 2.65 0.71; O 2.55 1.56 -1.29; O 0.89 -2.74 -1.63; Zr -2.21 0.48 -2.43; O 2.85 -0.93 -1.85; Zr 1.09 3.21 -1.17; Zr 2.11 -0.25 2.90"}, "cell 2": {"from_its_crystal_eV": -5.05, "charge_correction_in_that_eV": 0.59, "film's_bonds_changed": {"broken": {"Zr–O": 9}, "made": {"Zr–O": 9}}, "neighbours_Å": "O 1.93, O 1.93, O 2.01, O 2.08, O 2.13, O 2.42", "guest's_Bader_charge_e": 2.06, "cell's_moment_μB": 1.0, "guest's_Hirshfeld_moment_μB": 0.65, "highest_filled_level": {"over_the_film's_valence_edge_eV": 2.39, "share_on_the_guest": 0.58}, "lowest_empty_level": {"over_the_film's_valence_edge_eV": 3.45, "share_on_the_guest": 0.52}, "atoms_within_3.6_Å_of_the_guest_xyz": "O -0.74 1.65 -0.69; O -1.69 -0.54 0.76; O 1.44 -1.23 -0.66; O 0.69 0.57 1.88; O -0.95 -0.92 -1.67; O 1.91 1.44 -0.32; Zr 0.67 -0.85 -2.82; Zr -2.81 -0.35 -1.07; O 0.27 -2.23 2.10; Zr 2.22 1.94 1.63; Zr 1.30 2.28 -2.17; O 0.33 3.13 1.31; Zr -1.74 2.87 0.66; Zr 3.36 -0.07 -0.79; O 2.25 0.41 -2.59; Zr 0.59 -0.75 3.38"}, "cell 3": {"from_its_crystal_eV": -4.89, "charge_correction_in_that_eV": 0.26, "film's_bonds_changed": {"broken": {"Zr–O": 25}, "made": {"Zr–O": 23}}, "neighbours_Å": "O 1.95, O 1.96, O 2.01, O 2.09, O 2.13, O 2.51", "guest's_Bader_charge_e": 2.02, "cell's_moment_μB": 1.0, "guest's_Hirshfeld_moment_μB": 0.76, "highest_filled_level": {"over_the_film's_valence_edge_eV": 2.45, "share_on_the_guest": 0.69}, "atoms_within_3.6_Å_of_the_guest_xyz": "O -0.28 -0.26 1.91; O -1.40 -0.71 -1.17; O 0.86 0.98 -1.54; O 1.26 -1.45 -0.83; O -1.11 1.82 -0.10; O 1.62 1.57 1.11; Zr 0.84 2.70 -0.42; Zr -2.60 1.11 -1.40; Zr -0.49 -2.41 -2.02; Zr 1.56 0.38 2.83; Zr 2.42 -0.14 -2.20; O 2.64 -1.02 1.71; O 0.58 -3.27 1.38"}}}, "+4": {"mean_from_its_crystal_eV": {"r²SCAN": -5.25, "r²SCAN+rVV10": -5.43, "PBEsol": -4.86}, "mean_from_the_free_atom_eV": {"r²SCAN": -9.9, "r²SCAN+rVV10": -10.31, "PBEsol": -10.68, "HSE06": -10.02, "DD-PBE0": -10.02}, "r²SCAN_lowest_sites": {"cell 1": {"from_its_crystal_eV": -4.54, "charge_correction_in_that_eV": 1.21, "film's_bonds_changed": {"broken": {"Zr–O": 7}, "made": {"Zr–O": 7}}, "neighbours_Å": "O 1.84, O 1.85, O 1.89, O 1.94, O 2.08", "guest's_Bader_charge_e": 2.3, "cell's_moment_μB": 0, "lowest_empty_level": {"over_the_film's_valence_edge_eV": 2.89, "share_on_the_guest": 0.67}, "atoms_within_3.6_Å_of_the_guest_xyz": "O 1.77 0.27 -0.43; O -0.47 0.55 -1.70; O -0.10 -1.78 -0.63; O 0.44 1.00 1.61; O -1.96 0.15 0.68; O 1.11 -1.81 1.97; Zr -0.72 -1.42 -2.59; Zr 1.81 0.85 -2.47; Zr -1.47 1.21 2.65; Zr 1.34 -3.07 0.21; Zr 2.50 2.27 0.45; O 1.68 2.65 -1.46; O -1.86 2.71 1.14; O -2.65 -1.26 -1.89; Zr 1.75 -0.13 3.04"}, "cell 2": {"from_its_crystal_eV": -5.73, "charge_correction_in_that_eV": 1.02, "film's_bonds_changed": {"broken": {"Zr–O": 9}, "made": {"Zr–O": 9}}, "neighbours_Å": "O 1.80, O 1.83, O 1.96, O 1.98, O 2.13, O 2.79, O 2.81", "guest's_Bader_charge_e": 2.31, "cell's_moment_μB": 0, "lowest_empty_level": {"over_the_film's_valence_edge_eV": 2.98, "share_on_the_guest": 0.59}, "atoms_within_3.6_Å_of_the_guest_xyz": "O -1.62 -0.43 0.64; O -0.54 1.60 -0.71; O 0.80 0.67 1.66; O 1.49 -1.04 -0.78; O -0.86 -0.80 -1.79; O 0.29 -2.04 1.89; O 2.17 1.72 -0.52; Zr -2.76 -0.22 -1.26; Zr 0.73 -0.74 -3.01; Zr 0.67 -0.62 3.25; Zr -1.64 3.00 0.53; Zr 2.33 2.11 1.44; O 0.43 3.27 1.15; Zr 3.45 0.09 -0.94; O 2.27 0.53 -2.73"}, "cell 3": {"from_its_crystal_eV": -5.49, "charge_correction_in_that_eV": 0.66, "film's_bonds_changed": {"broken": {"Zr–O": 25}, "made": {"Zr–O": 23}}, "neighbours_Å": "O 1.80, O 1.91, O 1.95, O 1.96, O 2.06, O 2.66", "guest's_Bader_charge_e": 2.3, "cell's_moment_μB": 0, "lowest_empty_level": {"over_the_film's_valence_edge_eV": 2.81, "share_on_the_guest": 0.68}, "atoms_within_3.6_Å_of_the_guest_xyz": "O -1.35 -0.67 -0.99; O -0.19 -0.19 1.89; O 1.23 -1.34 -0.69; O 0.90 1.01 -1.42; O -0.99 1.81 -0.02; O 1.71 1.67 1.17; Zr 0.96 2.78 -0.36; Zr -0.41 -2.39 -1.99; Zr -2.57 1.24 -1.35; Zr 2.48 -0.05 -2.15; Zr 1.64 0.45 2.87; O 2.73 -0.96 1.78"}}}}, "charges_with_no_value": {"0": "In r²SCAN an electron lies in the film, away from the guest, in most or all of the cells."}, "doubts": ["Some of these results are doubtful; see the notes after them."], "notes_on_the_results": {"doubts": ["At charge +1 in cell 2, in r²SCAN, r²SCAN+rVV10, PBEsol, HSE06 and DD-PBE0, an electron lies in the film, away from the guest.", "At charge +1 in cell 3, in HSE06 and DD-PBE0, an electron lies in the film, away from the guest.", "At charge +2 in cell 2, in PBEsol, much of the spin lies in the film, away from the guest.", "At charge +2 in cell 2, the charge may only just stay at the guest, as it didn't in the search's first look, which can have been at another site."]}, "run_times": ["the guest's starting places, by geometry alone, 3 runs: 5 to 7 s each on 4 vCPUs (AMD EPYC 9755).", "relaxations with a learned potential, and not DFT, 30 runs (109 atoms): 5 to 25 s each on one shared H100.", "relaxations at each charge, in r²SCAN at the searches' cutoff, in our DFT code, 3 runs (109 atoms): 89 to 190 s each on one H100.", "relaxations at each charge, in r²SCAN at the searches' cutoff, in our DFT code, 14 runs (109 atoms): 180 to 1,749 s each on 4 vCPUs (AMD EPYC 9755).", "single points in r²SCAN, then r²SCAN+rVV10, then PBEsol, with the search for lower states, in our DFT code, 15 runs (108 to 109 atoms): 92 to 585 s each on 8 vCPUs (AMD EPYC, AMD EPYC 9755).", "single points in HSE06, then DD-PBE0, with the search for lower states, in our DFT code, 3 runs (108 atoms): 14 to 18 s each on one H200.", "relaxations of the film with the guest taken out, in r²SCAN at the searches' cutoff, in our DFT code, 8 runs (108 atoms): 161 to 492 s each on 4 vCPUs (AMD EPYC 9755).", "single points in r²SCAN, with the search for lower states, in our DFT code, 8 runs (108 atoms): 87 to 418 s each on 8 vCPUs (AMD EPYC 9755).", "single points in HSE06, then DD-PBE0, with the search for lower states, in our DFT code, 11 runs (109 atoms): 15 to 44 s each on one H100.", "single points in HSE06, then DD-PBE0, with the search for lower states, in our DFT code (109 atoms): 1,569 s on 16 vCPUs (Intel Xeon Platinum 8259CL).", "the free atom in r²SCAN, in our DFT code (1 atoms): 245 s on 8 vCPUs (AMD EPYC).", "the free atom in r²SCAN+rVV10, in our DFT code (1 atoms): 95 s on 8 vCPUs (AMD EPYC).", "the free atom in PBEsol, in our DFT code (1 atoms): 60 s on 8 vCPUs (AMD EPYC).", "the free atom in HSE06, in our DFT code (1 atoms): 80 s on 8 vCPUs (AMD EPYC).", "the free atom in DD-PBE0, in our DFT code (1 atoms): 108 s on 8 vCPUs (AMD EPYC 9755).", "the guest's own crystal, relaxed in r²SCAN, in our DFT code (2 atoms): 14 s on 8 vCPUs (AMD EPYC).", "the guest's own crystal, relaxed in r²SCAN+rVV10, in our DFT code (2 atoms): 18 s on 8 vCPUs (AMD EPYC).", "the guest's own crystal, relaxed in PBEsol, in our DFT code (2 atoms): 10 s on 8 vCPUs (AMD EPYC)."]}